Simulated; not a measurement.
{"formula": "BaPtV2O8", "space_group": "P-3", "property": "phonon spectrum", "method": {"name": "harmonic phonons by finite displacements in r²SCAN", "program": "The DFT code for the forces and phonopy 4.13 for the interpolation, with our own scripts for the force constants and sums", "known_error": "In our tests of r²SCAN on insulators without moments, the highest optical frequency at Γ, without any longitudinal shift, was typically 1.3% from the measured one (91 crystals) and the entropy at 298 K 1.2% (62), with nine in ten within about 6 and 4%, but one soft polar mode was 30% too low."}, "notes": ["The force constants are from frozen waves at 4 distinct wavevectors, on a superlattice that is at least 10 Å across.", "The LO–TO splitting is from Born charges and ε∞ found by perturbation theory with r²SCAN.", "The optical frequencies at Γ are without the shift of the longitudinal modes.", "The sums over the modes are given whether or not the crystal survives to each temperature, and leave out anharmonicity and thermal expansion.", "An instability between the calculated wavevectors could be missed, as could a weak one to a uniform strain.", "The Debye temperature is that of a Debye spectrum with the same mean frequency, and can lie far from the usual one, which rests on the sound waves.", "The dispersion's lines are in the reciprocal axes of the conventional cell, and run from Γ up to the wave that doubles the primitive cell. A point with * is interpolated, which is least sure for the lowest branches, and can make a real mode imaginary. At ζ = 0 the longitudinal modes have their shift for that direction.", "The values leave out spin–orbit coupling.", "The remaining notes are on the crystal's structure and ground state.", "In our tests on thirteen oxides of pentavalent V, the gap in r²SCAN was from 13% narrower than the measured one to 30% wider, and more often wider.", "With spin–orbit coupling a gap in r²SCAN is usually too narrow, so it needn't be nearer the real one than the gap without."], "values": {"has_imaginary_modes": false, "highest_frequency_cm-1": 960, "optical_frequencies_at_gamma_cm-1": [73, 73, 104, 104, 116, 159, 178, 178, 227, 227, 229, 259, 259, 320, 332, 349, 349, 358, 358, 368, 437, 478, 478, 496, 496, 750, 750, 835, 873, 873, 894, 907, 948], "highest_longitudinal_frequency_at_gamma_cm-1": 960, "frequencies_at_zone_boundary_cm-1": {"A": [51, 51, 54, 54, 70, 95, 95, 101, 178, 188, 188, 215, 215, 227, 268, 268, 325, 330, 340, 340, 366, 366, 366, 441, 474, 474, 499, 499, 751, 751, 872, 872, 879, 893, 950, 959], "L": [51, 69, 75, 83, 89, 110, 130, 149, 183, 184, 196, 202, 214, 214, 240, 276, 281, 313, 337, 339, 353, 375, 385, 425, 478, 490, 505, 520, 758, 773, 847, 874, 888, 907, 913, 931], "M": [54, 62, 74, 92, 96, 107, 132, 148, 160, 190, 196, 198, 221, 230, 239, 274, 283, 306, 336, 350, 356, 364, 385, 422, 475, 499, 506, 518, 758, 770, 858, 875, 885, 908, 916, 930]}, "dispersion_cm-1": {"(ζ, 0, 0)": {"ζ = 0": [0, 0, 0, 73, 88, 104, 104, 116, 159, 179, 182, 227, 227, 229, 259, 265, 320, 332, 349, 349, 358, 361, 368, 437, 478, 478, 496, 497, 750, 835, 873, 873, 894, 904, 907, 948], "ζ = 1/4*": [43, 48, 67, 80, 93, 105, 111, 133, 156, 179, 187, 206, 227, 245, 252, 256, 305, 318, 341, 347, 355, 364, 392, 416, 477, 487, 505, 509, 754, 794, 862, 876, 887, 909, 922, 938], "ζ = 1/2": [54, 62, 74, 92, 96, 107, 132, 148, 160, 190, 196, 198, 221, 230, 239, 274, 283, 306, 336, 350, 356, 364, 385, 422, 475, 499, 506, 518, 758, 770, 858, 875, 885, 908, 916, 930]}, "(ζ, ζ, 0)": {"ζ = 0": [0, 0, 0, 73, 88, 104, 104, 116, 159, 179, 182, 227, 227, 229, 259, 265, 320, 332, 349, 349, 358, 361, 368, 437, 478, 478, 496, 497, 750, 835, 873, 873, 894, 904, 907, 948], "ζ = 1/3*": [56, 68, 68, 92, 111, 111, 145, 145, 150, 197, 197, 197, 214, 214, 233, 267, 302, 302, 339, 351, 351, 363, 399, 399, 484, 507, 510, 510, 769, 793, 793, 894, 894, 911, 911, 923], "ζ = 1/2": [54, 62, 74, 92, 96, 107, 132, 148, 160, 190, 196, 198, 221, 230, 239, 274, 283, 306, 336, 350, 356, 364, 385, 422, 475, 499, 506, 518, 758, 770, 858, 875, 885, 908, 916, 930]}, "(0, 0, ζ)": {"ζ = 0": [0, 0, 0, 73, 73, 104, 104, 137, 159, 179, 179, 227, 227, 235, 259, 259, 320, 332, 349, 349, 358, 358, 368, 440, 478, 478, 496, 496, 750, 750, 873, 873, 879, 894, 948, 960], "ζ = 1/4*": [31, 31, 43, 66, 66, 100, 100, 121, 170, 183, 183, 221, 221, 231, 264, 264, 322, 331, 344, 344, 363, 363, 367, 441, 476, 476, 497, 497, 751, 751, 873, 873, 879, 893, 949, 959], "ζ = 1/2": [51, 51, 54, 54, 70, 95, 95, 101, 178, 188, 188, 215, 215, 227, 268, 268, 325, 330, 340, 340, 366, 366, 366, 441, 474, 474, 499, 499, 751, 751, 872, 872, 879, 893, 950, 959]}}, "density_of_states": {"bin_width_cm-1": 50, "percent_of_modes": [2, 12, 8, 9, 10, 5, 9, 9, 3, 6, 5, 0, 0, 0, 0, 5, 3, 6, 8, 0]}, "mean_frequency_cm-1": 393, "mean_frequency_by_element_cm-1": {"Ba": 79, "Pt": 196, "V": 417, "O": 451}, "debye_temperature_of_the_mean_frequency_K": 754, "widest_gap_cm-1": 230, "branch_groups": [{"branches": 24, "range_cm-1": [0, 441], "kinetic_energy_percent": {"O": 62, "V": 14, "Ba": 12, "Pt": 11}}, {"branches": 4, "range_cm-1": [474, 520], "kinetic_energy_percent": {"O": 68, "V": 26}}, {"branches": 8, "range_cm-1": [750, 960], "kinetic_energy_percent": {"O": 81, "V": 19}}], "zero_point_energy_meV_per_atom": 73.1, "vibrational_free_energy_meV_per_atom": {"50 K": 73, "100 K": 71, "200 K": 60, "298 K": 42, "600 K": -48, "1000 K": -221}, "vibrational_entropy_J_per_K_mol_atoms": {"50 K": 2.1, "100 K": 6.3, "200 K": 14.3, "298 K": 20.9, "600 K": 35.3, "1000 K": 47.3}, "isochoric_heat_capacity_J_per_K_mol_atoms": {"50 K": 3.9, "100 K": 8.5, "200 K": 14.7, "298 K": 18.2, "600 K": 22.5, "1000 K": 24.0}, "isochoric_specific_heat_at_298_K_J_per_g_K": 0.388, "mean_on_site_force_constant_N_per_m": {"Ba": 63, "Pt": 696, "V": 769, "O": 263}, "rms_displacement_along_one_axis_at_298_K_Å": {"Ba": 0.111, "Pt": 0.069, "V": 0.077, "O": 0.107}, "rms_displacement_along_one_axis_at_0_K_Å": {"Ba": 0.042, "Pt": 0.028, "V": 0.038, "O": 0.061}, "rms_displacement_by_axis_at_298_K_Å": {"Ba": {"c": 0.09, "perpendicular to c": 0.12}, "Pt": {"c": 0.078, "perpendicular to c": 0.064}, "V": {"c": 0.083, "perpendicular to c": 0.074}, "O": {"c": 0.112, "perpendicular to c": 0.104}}}, "structure": {"cell": {"a": 5.182, "c": 7.446}, "sites": [["Ba", "1a", 0, 0, 0], ["Pt", "1b", 0, 0, 0.5], ["V", "2d", "1/3", "2/3", 0.2747], ["O", "2d", "1/3", "2/3", 0.0525], ["O", "6g", 0.0439, 0.3184, 0.3352]], "relaxed_in": "r²SCAN", "starting_structure": "a calculated one from the Alexandria database"}, "ground_state": {"method": "r²SCAN", "program": "dft", "energy_above_hull_meV_per_atom": 12, "magnetic_order": "none"}, "notes_on_the_results": {"notes": ["The zone's boundary is listed only where a wave doubles the cell. The softest mode there has 78% of its kinetic energy on Ba and 17% on O, and moves the atoms mostly perpendicular to c. Ba moves furthest."]}, "run_times": {"this_property": ["r²SCAN single point, 15 runs (12 atoms, 144 k-points): 14 to 36 s each on 4 vCPUs (AMD EPYC), summing to 8.0 min.", "r²SCAN single point, 45 runs (24 atoms, 72 k-points): 12 to 24 s each on 16 vCPUs (AMD EPYC), summing to 12 min.", "r²SCAN DFPT permittivity and Born charges with their ground state (12 atoms, 81 k-points, further k-points of its own for the field's response): 13 s on 16 vCPUs (AMD EPYC).", "phonopy, phonon spectrum and thermal properties from given force constants (12 atoms): 7 s on 4 vCPUs (AMD EPYC).", "phonopy, phonon density of states from given force constants (12 atoms): 4 s on 4 vCPUs (AMD EPYC).", "phonopy, phonon dispersion from given force constants (12 atoms): 3 s on 4 vCPUs (AMD EPYC).", "Together these used 3.7 vCPU-hours."]}}